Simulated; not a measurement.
{"property": "cleavage", "host": "RuSi", "host_structure": "B2", "plane": "(1 1 1)", "series": ["The cleavage of B2 RuSi", "The cleavage of B2 crystals on (1 1 1)"], "definition": "The work of separation is the energy to part the crystal at a cut, per unit area, and so is the sum of the two new faces' energies. The rigid one moves the two sides apart with no atom relaxed, and the traction is its slope with the opening. The cut is the one with the lowest relaxed work that was found in the plane's own cell, and the lowest work also counts any wider cell that was searched. Griffith's toughness is the stress intensity at which a sharp mode-I crack on this plane releases the lowest work, by anisotropic elasticity in plane strain. It is given as a range over the directions of the crack's front. It leaves out lattice trapping and plastic flow, so a ductile metal's real toughness is far higher. The z axis is the plane's normal, so a slab's upper face is (1 1 1).", "method": "r²SCAN in VASP 6.6.1 (a patched build), on 20 atoms that are 16.8 Å thick, in a cell of 4.12 × 4.12 Å at 60°, with about 12.5 Å of vacuum once they're apart. The learned potential PET-MAD ranked 2 cuts of the plane's own cell, and searched the lowest for other forms, in 60 relaxations from shakes and bursts of heat. It searched 1 doubled cell likewise, for reconstructions and stepped cuts, in 346 more. r²SCAN then relaxed the starts that are listed, and every value and structure here is DFT's. No atom was added or removed, and a reconstruction of a longer period would be missed. Proposed forms in which a layer peels off were left out, since in a metastable crystal they begin another phase. So were clean faces on which the search's heat or hard shakes had put an atom on another element's site, or sunk one metal below another, which takes diffusion. The slab's middle, with 6 of its atoms, was held as in the crystal. The rest was relaxed on 48 k-points, and the energy is on 144 k-points, with Methfessel–Paxton smearing of 0.2 eV and, where its faces differ, a dipole correction. A relaxation had that only if the slab has a gap and its two vacuum levels differ by over 1 eV. The closed cell has the same points in the plane, and its cut was opened by lengthening its third vector, with fewer points along that as it opens, which can move the curve's tail by up to 3% of the work. All values are from plane waves to 600 eV and the PAW datasets Ru_sv_GW and Si. Stresses were corrected for the basis's Pulay stress. Moments, parallel on each face, were tried on any d elements among the atoms that lose bonds. A magnetic state is given if it's over 4 meV lower, so where moments are just setting in, a traction can be too high by a few per cent of the peak. PBEsol, RPBE and r²SCAN+rVV10 repeated the key energies, and the traction at r²SCAN's peak, as single points on its structures, strained to their own lattices, but for r²SCAN+rVV10, which is on r²SCAN's. The other functionals had the starting moments of r²SCAN's magnetic states, and tried no others. Bader's charges are from critic2. Neighbours are listed out to 3.08 Å, or to 1.22 times the nearest one's distance if that is more, and gaps are those on the k-mesh. There is no spin–orbit coupling, zero-point motion or temperature.", "known_errors": "The main method missed its check against published measurements, most of them taken from abstracts or at second hand: Griffith's toughness was off by 64% (1.3 MPa√m) at the median of 12 measured planes of metallic crystals, and too low in 9, as plastic flow adds to the real one, and the order was right in 60% of the pairs whose measurements differ by over 30%. The plane of lowest toughness was one that is seen to cleave most readily in 36 of 47 crystals. In a sample of planes, a finer k-mesh or a thicker slab moved the work by under 1%, but by 3% where a face reconstructs deeply. Single points in a second code, our DFT code, on the same structures gave most works within 2%, and all within about 4%. With dispersion a slab still attracts its images: twice the vacuum raised such functionals' works by up to 0.013 J/m², which is 3% of a layered crystal's. A harder search of the wider cells was then added wherever a wider form competes, except in metallic elements, but such a plane may have a still lower one. The traction is that of the cut of the lowest rigid work, and on the learned potential another cut's peak is over 10% lower in 4% of planes.", "rigid_work_of_separation_J_per_m2": {"r2SCAN": 4.75, "PBEsol": 5.28, "RPBE": 4.13, "r2SCAN+rVV10": 5.45}, "relaxed_work_of_separation_J_per_m2": {"r2SCAN": 4.18, "PBEsol": 4.72, "RPBE": 3.61, "r2SCAN+rVV10": 4.87}, "agreement_on_the_lowest_work": "The methods span 1.26 J/m², or 29% of their mean size.", "peak_traction_GPa": {"r2SCAN": 31.8, "PBEsol": 33.4, "RPBE": 28.3, "r2SCAN+rVV10": 33.4}, "agreement_on_the_traction": "The methods span 5.1 GPa, or 16% of their mean size.", "opening_at_the_peak_r2SCAN_ang": 0.45, "Griffith_toughness_r2SCAN_MPa_sqrt_m": [1.14, 1.15], "stiffness_along_the_normal_r2SCAN_GPa": 378, "cut": {"bonds_broken_in_the_cell": "6 Ru–Si of 2.52 Å, 3 Si–Si of 2.91 Å, 3 Ru–Ru of 2.91 Å", "outermost_atoms": "1 Ru on the upper face and 1 Si on the lower", "gap_between_its_atomic_planes_ang": 0.84, "bonds_broken_per_nm2": 81.6, "rigid_work_per_broken_bond_r2SCAN_eV": 0.36}, "perfect_crystal_r2SCAN": {"space_group": "Pm-3m (221)", "conventional_cell_to_which_the_indices_refer": {"a_ang": 2.913}, "atoms": [{"element": "Si", "neighbours_ang": "8 Ru at 2.523, 6 Si at 2.913", "bader_charge_e": 0.82}, {"element": "Ru", "neighbours_ang": "8 Si at 2.523, 6 Ru at 2.913", "bader_charge_e": -0.82}]}, "rigid_opening_r2SCAN": {"columns": ["opening_ang", "energy_J_per_m2", "traction_GPa"], "rows": ["0 | 0.0 | -0.01", "0.15 | 0.155 | 18.8", "0.3 | 0.516 | 28.3", "0.45 | 0.971 | 31.8", "0.6 | 1.442 | 30.5", "0.8 | 2.016 | 26.9", "1.05 | 2.637 | 22.9", "1.4 | 3.354 | 17.8", "1.9 | 4.033 | 9.48", "2.6 | 4.441 | 3.54", "3.6 | 4.648 | 1.22", "apart | 4.75 | –"]}, "starts_on_the_coarser_mesh_r2SCAN": [{"start": "the rigid cut", "work_J_per_m2": 4.18, "ended": "as the one given"}, {"start": "a shake of the best", "work_J_per_m2": 4.18}, {"start": "the potential's lowest", "cells": 2, "cut": "another, which is stepped", "work_J_per_m2": 4.34}, {"start": "the potential's lowest", "cells": 2, "cut": "another, which is stepped", "work_J_per_m2": 4.27}], "relaxed_slab_r2SCAN": {"work_function_eV": {"upper_face": 4.39, "lower_face": 5.04}, "outermost_atoms_of_the_upper_face": [{"element": "Ru", "depth_ang": 0.0, "moved_outwards_ang": -0.19, "moved_sideways_ang": 0.0, "neighbours_ang": "1 Si at 2.320, 3 Si at 2.456, 3 Ru at 2.873", "bader_charge_e": -0.72}, {"element": "Si", "depth_ang": 0.61, "moved_outwards_ang": 0.04, "moved_sideways_ang": 0.0, "neighbours_ang": "3 Ru at 2.456, 3 Ru at 2.580, 1 Ru at 2.625, 3 Si at 2.928", "bader_charge_e": 0.63}, {"element": "Ru", "depth_ang": 1.61, "moved_outwards_ang": -0.12, "moved_sideways_ang": 0.0, "neighbours_ang": "1 Si at 2.379, 3 Si at 2.482, 3 Si at 2.580, 6 Ru at 2.877", "bader_charge_e": -0.76}, {"element": "Si", "depth_ang": 2.32, "moved_outwards_ang": 0.02, "moved_sideways_ang": 0.0, "neighbours_ang": "1 Ru at 2.320, 3 Ru at 2.482, 3 Ru at 2.550, 1 Ru at 2.578, 3 Si at 2.907, 3 Si at 2.928", "bader_charge_e": 1.07}], "outermost_atoms_of_the_lower_face": [{"element": "Si", "depth_ang": 0.0, "moved_outwards_ang": -0.09, "moved_sideways_ang": 0.0, "neighbours_ang": "1 Ru at 2.482, 3 Ru at 2.521, 3 Si at 2.757", "bader_charge_e": 0.46}, {"element": "Ru", "depth_ang": 0.83, "moved_outwards_ang": -0.08, "moved_sideways_ang": 0.0, "neighbours_ang": "1 Si at 2.414, 3 Si at 2.444, 3 Si at 2.521, 3 Ru at 2.893", "bader_charge_e": -1.02}, {"element": "Si", "depth_ang": 1.39, "moved_outwards_ang": 0.2, "moved_sideways_ang": 0.0, "neighbours_ang": "3 Ru at 2.444, 3 Ru at 2.615, 1 Ru at 2.751, 3 Si at 2.757, 3 Si at 3.016", "bader_charge_e": 0.73}, {"element": "Ru", "depth_ang": 2.48, "moved_outwards_ang": -0.04, "moved_sideways_ang": 0.0, "neighbours_ang": "2 Si at 2.479, 3 Si at 2.499, 3 Si at 2.615, 6 Ru at 2.898", "bader_charge_e": -0.76}], "structure": {"cell_ang": [[4.12, 0.0, 0.0], [2.06, 3.568, 0.0], [0.0, 0.0, 28.5]], "atoms_ang": ["Si -2.060 -1.189 6.334", "Ru 2.060 1.189 7.168", "Si 0.000 0.000 7.728", "Ru 4.120 2.379 8.816", "Si 2.060 1.189 9.583", "Ru 6.180 3.568 10.480", "Si 4.120 2.379 11.292", "Ru 8.240 4.757 12.137", "Si 6.180 3.568 12.978", "Ru 10.300 5.946 13.819", "Si 8.240 4.757 14.660", "Ru 12.360 7.136 15.501", "Si 10.300 5.946 16.342", "Ru 14.419 8.325 17.141", "Si 12.360 7.136 18.049", "Ru 16.479 9.514 18.801", "Si 14.419 8.325 19.719", "Ru 18.539 10.704 20.428", "Si 16.479 9.514 21.426", "Ru 20.599 11.893 22.039"]}}, "run_times": ["r²SCAN relaxation of the crystal, in VASP (2 atoms): 210 s on 16 vCPUs (AMD EPYC).", "a search of cuts and their faces on the learned potential PET-MAD (20 atoms): 222 s on 16 vCPUs (AMD EPYC).", "r²SCAN relaxation of a slab, in VASP (20 atoms): 1,782 s on 16 vCPUs (AMD EPYC).", "r²SCAN trial of moments, in VASP (20 atoms): 953 s on 16 vCPUs (Intel Xeon).", "r²SCAN relaxation of a slab, from a shake, in VASP (20 atoms): 1,202 s on 16 vCPUs (Intel Xeon).", "r²SCAN single point of the closed cell, in VASP (20 atoms): 349 s on 16 vCPUs (Intel Xeon).", "r²SCAN single point of a slab, in VASP, 2 runs (20 atoms): 452 to 1,751 s each on 16 vCPUs (AMD EPYC, Intel Xeon).", "r²SCAN single point of a partly opened cut, in VASP, 10 runs (20 atoms): 474 to 1,116 s each on 16 vCPUs (AMD EPYC, Intel Xeon).", "PBEsol relaxation of the crystal, in VASP (2 atoms): 18 s on 16 vCPUs (AMD EPYC).", "PBEsol single point of the closed cell, in VASP (20 atoms): 191 s on 16 vCPUs (AMD EPYC).", "PBEsol single point of a slab, in VASP, 2 runs (20 atoms): 379 to 405 s each on 16 vCPUs (AMD EPYC, Intel Xeon).", "PBEsol single point of a partly opened cut, in VASP (20 atoms): 271 s on 16 vCPUs (AMD EPYC).", "RPBE relaxation of the crystal, in VASP (2 atoms): 32 s on 16 vCPUs (AMD EPYC).", "RPBE single point of the closed cell, in VASP (20 atoms): 249 s on 16 vCPUs (AMD EPYC).", "RPBE single point of a slab, in VASP, 2 runs (20 atoms): 285 to 314 s each on 16 vCPUs (Intel Xeon).", "RPBE single point of a partly opened cut, in VASP (20 atoms): 209 s on 16 vCPUs (AMD EPYC).", "r²SCAN+rVV10 single point of the closed cell, in VASP (20 atoms): 549 s on 16 vCPUs (AMD EPYC).", "r²SCAN+rVV10 single point of a slab, in VASP, 2 runs (20 atoms): 608 to 813 s each on 16 vCPUs (AMD EPYC).", "r²SCAN+rVV10 single point of a partly opened cut, in VASP (20 atoms): 527 s on 16 vCPUs (AMD EPYC).", "a search of faces in a wider cell on the learned potential PET-MAD, 2 runs (40 atoms): 535 to 974 s each on 16 vCPUs (AMD EPYC).", "r²SCAN relaxation of a slab, in VASP, 3 runs (40 atoms): 2,571 to 3,008 s each on 32 vCPUs (AMD EPYC, Intel Xeon).", "r²SCAN phonons and stiffness of the unstrained crystal, in VASP (32 atoms): 1,200 s on 32 vCPUs (AMD EPYC)."]}